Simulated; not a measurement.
{"stack_from_the_bottom_up": "Rh(111) | 7 atomic planes of Ta(110) | Rh(111)", "subject": "The electrical resistance and the adhesion of a thin crystalline layer between two conductors, as at the floor of a via in a chip's wiring.", "series": ["Conductors on both sides of 7 atomic planes of Ta(110) (what changes is the conductor, and with it the match of the lattices)", "Films of Ta(110) between two crystals of Rh(111) (what changes is the film's thickness)"], "method": {"structure": "Plane-wave PAW r²SCAN in our DFT code, at 0 K, with a smooth cutoff centred on 450 eV and no spin–orbit coupling. The slab has 173 atoms and 69 Å², with vacuum beyond it and a dipole correction. Its crystals share one plane lattice, at which each bulk was relaxed along the normal. Each lead's outer planes keep that bulk's spacing, and the upper ones move as one block. The rest was relaxed with 12 k-points in the plane and 0.2 eV of Gaussian smearing, without spin.", "search": "The learned potentials PET-MAD-XS and PET-MAD proposed forms, in 360 relaxations and short anneals. Those varied each crystal's translation and twin, and the number of each lead's atoms at its face (by whole formula units), which come from or go to its bulk. 2 of 2 independent searches ended within 0.01 J/m² of PET-MAD's lowest. r²SCAN relaxed 3 forms, and the lowest that kept both leads' crystals whole is given. The faces, their terminations and orientation, and the repeat were chosen, and not searched. The interfaces were kept sharp, so mixing and reaction weren't tried.", "resistance": "Landauer transmission at zero bias between two semi-infinite perfect crystals, from plane-wave PAW DFT in our DFT code, in r²SCAN, PBEsol and LAK (the meta-GGA of Lebeda, Aschebrock and Kümmel), all on one structure. The junction's potential comes from a slab of 283 atoms, with about 15 Å or more of each crystal, k-points that span 38 Å or more, a Gaussian smearing of 0.1 eV and no search for lower electronic states. Each crystal's potential comes from a bulk run of its own. The plane waves fade out smoothly around 450 eV in r²SCAN, 360 eV in PBEsol and 570 eV in LAK. The conductance per area, G, is averaged over the electrons' energies at 300 K, with the atoms at rest, and is summed over 82 inequivalent k-points in r²SCAN, on a fixed mesh of 20×8. With G₁ and G₂ the perfect crystals' ballistic conductances, the specific resistance is 1/G − (1/G₁ + 1/G₂)/2, a formula that takes the arriving electrons' directions to be randomised. 1 fΩ m² is 10⁻¹⁵ Ω m².", "adhesion": "The work of adhesion parts two materials. A bare lead is left with a perfect, pure face, for which any atoms come from or go to its bulk, and a film stays on its other side. The stack has the same layers from both ends, so only its upper side was parted. Each half keeps the stack's plane lattice, and was shaken and relaxed by r²SCAN, with no search for reconstructions. The energies are single points with 24 k-points and 0.15 eV of smearing, extrapolated to none, each with a search for lower electronic states, which tries other magnetic orders in r²SCAN only. PBEsol and RPBE use r²SCAN's structures, scaled evenly to their own mean volume of the two leads."}, "checks_and_errors": {"resistance": "This method missed its lab check. On sharp joins of 27 pairs of elemental metals, the main method differed from the resistances measured in cold, mostly sputtered multilayers by a factor of 1.8 on average, with 16 too high, and several off by over threefold. A magnet counted by a quarter of the sum of its two spins' resistances. Without the 4 pairs that mix most in those samples the mean factor was 1.6. Where two pairs' measurements differ by over 75%, it ordered them rightly 83% of the time. Through a layer of h-BN it was many orders of magnitude under the one measurement, whose transferred sheet may not have been in clean contact. We found no usable measurement for a conducting liner, a residue or a compound's join. As a second code, SIESTA with TBtrans repeated 88 of our smaller junctions in PBEsol, on the same structures and by the same formula. Of those, 53 had a liner or residue, and 81 were drawn at random. It gave no result on 2 more. It hadn't finished 2 more. Our DFT code's whole resistance differed from SIESTA's by a median 1.9%, and by at most 17%.", "adhesion": "Works of adhesion missed our lab check, on 12 similar pairs, nearly all with Cu. Clean cells at 0 K differed from the measurements, most of which were made hot, by 99% of their size on average (10 too high).", "our_tests_of_these_stacks": "In 12 stacks, longer leads with refined k-points moved the resistance by under 4%, but by 9% through graphene. In eight, denser k-points moved the work by under 1%. Relaxing 4 Å more of each lead moved the work by up to 3%, and the resistance by up to 4% in six joins and by 5, 9 and 21% through three crystalline films. In 11 such stacks drawn at random, a search of twice the effort from another seed found a form over 0.01 J/m² lower once, by 0.08 J/m². The match matters more: Mo(001) | TiN(001) | Mo(001) had about three times the resistance and twice the adhesion with Mo[100] along TiN[110], atom for atom, as with their cube axes aligned, at 8:9 cells.", "limits": "The film has no vacancies or grain boundaries, and its atoms are at rest, so it lacks a real film's own resistivity, and its resistance needn't rise with its thickness. A real liner is often amorphous, off its formula or oxidised. A small repeat has no widely spaced misfit dislocations, and fixes the crystals' orientation and strain."}, "layers_in_r²SCAN": {"lower Rh": {"crystal": "fcc", "surface_cells": 11, "principal_strains_in_the_plane_percent": [0.2, 0.1], "strain_along_the_normal_percent": -0.1}, "Ta": {"crystal": "bcc", "surface_cells": 9, "principal_strains_in_the_plane_percent": [-0.3, -0.4], "height_from_its_lowest_atom_to_its_highest_A": 14.12, "mean_and_largest_distance_of_an_atom_from_its_crystal's_site_A": [0.04, 0.15], "least_angle_between_its_closest_rows_and_those_of_the_crystal_below_deg": 5}, "upper Rh": {"crystal": "fcc", "surface_cells": 11, "principal_strains_in_the_plane_percent": [0.2, 0.1], "strain_along_the_normal_percent": -0.1, "least_angle_between_its_closest_rows_and_those_of_the_crystal_below_deg": 5, "orientation": "the lower lead's"}, "atoms_added_to_the_lower_and_the_upper_lead's_perfect_face": [0, 0]}, "resistance": {"by_method": {"r²SCAN": {"specific_resistance_fOhm_m2": 1.58, "conductance_per_fOhm_m2": 0.4919, "perfect_crystal's_ballistic_conductance_per_fOhm_m2": 2.2, "percent_of_channels_reflected": 77.7, "change_in_the_resistance_on_every_other_k_point_percent": 2.5}, "PBEsol": {"specific_resistance_fOhm_m2": 1.46, "conductance_per_fOhm_m2": 0.5231, "perfect_crystal's_ballistic_conductance_per_fOhm_m2": 2.2, "percent_of_channels_reflected": 76.2, "change_in_the_resistance_on_every_other_k_point_percent": 1.3}, "LAK": {"specific_resistance_fOhm_m2": 1.73, "conductance_per_fOhm_m2": 0.4599, "perfect_crystal's_ballistic_conductance_per_fOhm_m2": 2.23, "percent_of_channels_reflected": 79.3, "change_in_the_resistance_on_every_other_k_point_percent": 2.7}}, "range_across_methods_as_percent_of_their_mean": 17.0, "what_it_adds_to_a_via_of_10_by_10_nm_in_r²SCAN_ohm": 15.8}, "adhesion": {"Ta | upper Rh": {"work_of_adhesion_J_m2": {"r²SCAN": 5.59, "PBEsol": 5.72, "RPBE": 4.78}, "work_functions_of_the_parted_faces_in_r²SCAN_eV": {"lower half": 4.85, "upper half": 5.13}}}, "with_copper_for_comparison": {"Cu(111) | 7 atomic planes of Ta(110) | Cu(111)": {"specific_resistance_fOhm_m2": {"r²SCAN": 1.42, "PBEsol": 1.27, "LAK": 1.7}, "work_of_adhesion_J_m2": {"r²SCAN": 3.49, "PBEsol": 3.61, "RPBE": 2.77}}}, "bonds_and_charges_in_r²SCAN": {"lower Rh | Ta": {"spacing_of_the_two_first_layers_A": 2.21, "their_ranges_of_heights_A": [0.16, 0.07], "pairs_of_the_two_materials": {"Rh-Ta": {"shortest_A": 2.58, "within_3.44_A": {"per_nm2": 43.5, "mean_A": 2.79}}}, "atoms_at_the_interface": {"lower Rh": {"Rh": {"atoms": 11, "mean_bader_charge_e": -0.39, "mean_hirshfeld_moment_muB": -0.01}}, "Ta": {"Ta": {"atoms": 9, "mean_bader_charge_e": 0.47, "mean_hirshfeld_moment_muB": 0.0}}}}, "Ta | upper Rh": {"spacing_of_the_two_first_layers_A": 2.21, "their_ranges_of_heights_A": [0.06, 0.16], "pairs_of_the_two_materials": {"Ta-Rh": {"shortest_A": 2.59, "within_3.44_A": {"per_nm2": 44.9, "mean_A": 2.81}}}, "atoms_at_the_interface": {"Ta": {"Ta": {"atoms": 9, "mean_bader_charge_e": 0.47, "mean_hirshfeld_moment_muB": 0.0}}, "upper Rh": {"Rh": {"atoms": 11, "mean_bader_charge_e": -0.39, "mean_hirshfeld_moment_muB": -0.01}}}}, "the leads' deeper relaxed planes": {"lower Rh": {"Rh": {"atoms": 22, "mean_bader_charge_e": 0.0, "mean_hirshfeld_moment_muB": -0.07}}, "upper Rh": {"Rh": {"atoms": 22, "mean_bader_charge_e": 0.0, "mean_hirshfeld_moment_muB": -0.07}}}, "net_bader_charge_e_per_nm2": {"lower Rh": -6.3, "Ta": 12.7, "upper Rh": -6.4}}, "notes": ["r²SCAN found moments of up to 0.3 μB in the stack, 0.3 μB in the lower half and 0.4 μB in the upper half, counting the slab's far faces. The other methods' single points lost them, so those moments may be an artefact of r²SCAN."], "structure": {"about": "The relaxed slab. Its first 22 atoms and its next 22 are perfect crystal, which the lower and the upper lead continue.", "cell_A": [[4.6611, 0.0, 0.0], [-2.3306, 14.8112, 0.0], [0.0, 0.0, 50.0]], "atoms_A": [["Rh", 1.555, 5.386, 8.692], ["Rh", 1.555, 8.079, 8.692], ["Rh", 1.555, 10.772, 8.692], ["Rh", 1.555, 13.465, 8.692], ["Rh", 3.885, 1.346, 8.692], ["Rh", 3.885, 4.039, 8.692], ["Rh", -0.776, 6.732, 8.692], ["Rh", -0.776, 9.425, 8.692], ["Rh", -0.776, 12.118, 8.692], ["Rh", 1.555, 0.0, 8.692], ["Rh", 1.555, 2.693, 8.692], ["Rh", 0.778, 6.732, 6.5], ["Rh", 0.778, 9.425, 6.5], ["Rh", 0.778, 12.118, 6.5], ["Rh", 3.109, 0.0, 6.5], ["Rh", 3.109, 2.693, 6.5], ["Rh", 3.109, 5.386, 6.5], ["Rh", 3.109, 8.079, 6.5], ["Rh", -1.552, 10.772, 6.5], ["Rh", -1.552, 13.465, 6.5], ["Rh", 0.778, 1.346, 6.5], ["Rh", 0.778, 4.039, 6.5], ["Rh", 3.885, 0.366, 40.404], ["Rh", 3.885, 3.059, 40.404], ["Rh", -0.776, 5.752, 40.404], ["Rh", -0.776, 8.445, 40.404], ["Rh", -0.776, 11.138, 40.404], ["Rh", -0.776, 13.831, 40.404], ["Rh", 1.555, 1.713, 40.404], ["Rh", 1.555, 4.406, 40.404], ["Rh", 1.555, 7.098, 40.404], ["Rh", 1.555, 9.791, 40.404], ["Rh", 1.555, 12.484, 40.404], ["Rh", 2.331, 13.831, 42.596], ["Rh", 0.001, 1.713, 42.596], ["Rh", 0.001, 4.406, 42.596], ["Rh", 0.001, 7.098, 42.596], ["Rh", 0.001, 9.791, 42.596], ["Rh", 0.001, 12.484, 42.596], ["Rh", 2.331, 0.366, 42.596], ["Rh", 2.331, 3.059, 42.596], ["Rh", 2.331, 5.752, 42.596], ["Rh", 2.331, 8.445, 42.596], ["Rh", 2.331, 11.138, 42.596], ["Rh", 3.856, 1.321, 15.224], ["Rh", 3.752, 4.026, 15.362], ["Rh", -0.888, 6.766, 15.322], ["Rh", -0.747, 9.463, 15.234], ["Rh", -0.679, 12.122, 15.385], ["Rh", -0.728, 14.783, 15.255], ["Rh", 1.455, 2.666, 15.298], ["Rh", 1.418, 5.399, 15.37], ["Rh", 1.502, 8.111, 15.238], ["Rh", 1.637, 10.788, 15.329], ["Rh", 1.644, 13.462, 15.354], ["Rh", 3.081, 2.709, 13.041], ["Rh", 3.076, 5.384, 13.069], ["Rh", 3.095, 8.069, 13.029], ["Rh", -1.517, 10.773, 13.045], ["Rh", -1.513, 13.468, 13.053], ["Rh", 0.772, 1.36, 13.026], ["Rh", 0.745, 4.048, 13.064], ["Rh", 0.748, 6.722, 13.048], ["Rh", 0.792, 9.421, 13.025], ["Rh", 0.824, 12.121, 13.067], ["Rh", 3.129, 0.008, 13.029], ["Rh", 2.319, 4.042, 10.859], ["Rh", 2.322, 6.732, 10.853], ["Rh", 2.338, 9.433, 10.845], ["Rh", 2.347, 12.12, 10.858], ["Rh", 0.011, -0.007, 10.845], ["Rh", -0.007, 2.694, 10.85], ["Rh", -0.012, 5.386, 10.86], ["Rh", -0.001, 8.082, 10.845], ["Rh", 0.014, 10.779, 10.852], ["Rh", 0.016, 13.46, 10.854], ["Rh", 2.333, 1.343, 10.843], ["Ta", 2.863, 5.486, 17.539], ["Ta", 0.524, 3.868, 17.534], ["Ta", 2.79, 2.23, 17.502], ["Ta", 0.358, 0.571, 17.494], ["Ta", 0.274, 13.724, 17.538], ["Ta", 2.581, 12.081, 17.557], ["Ta", 0.293, 10.434, 17.525], ["Ta", 2.72, 8.773, 17.489], ["Ta", 0.484, 7.116, 17.512], ["Ta", 2.739, 7.144, 19.861], ["Ta", 0.423, 5.498, 19.876], ["Ta", 2.752, 3.849, 19.873], ["Ta", 0.404, 2.207, 19.858], ["Ta", 2.715, 0.569, 19.856], ["Ta", -1.964, 13.735, 19.864], ["Ta", 0.359, 12.077, 19.868], ["Ta", 2.7, 10.423, 19.86], ["Ta", 0.388, 8.782, 19.854], ["Ta", 2.719, 8.789, 22.189], ["Ta", 0.379, 7.148, 22.191], ["Ta", 2.706, 5.5, 22.195], ["Ta", 0.378, 3.848, 22.195], ["Ta", 2.716, 2.2, 22.192], ["Ta", 0.395, 0.558, 22.189], ["Ta", 0.403, 13.727, 22.19], ["Ta", 2.735, 12.078, 22.191], ["Ta", 0.398, 10.431, 22.191], ["Ta", 2.729, 10.434, 24.55], ["Ta", 0.399, 8.788, 24.549], ["Ta", 2.726, 7.142, 24.55], ["Ta", 0.39, 5.496, 24.55], ["Ta", 2.715, 3.85, 24.55], ["Ta", 0.384, 2.204, 24.55], ["Ta", 2.716, 0.558, 24.549], ["Ta", -1.941, 13.724, 24.549], ["Ta", 0.396, 12.08, 24.55], ["Ta", 2.714, 12.077, 26.909], ["Ta", 0.392, 10.436, 26.909], ["Ta", 2.732, 8.792, 26.905], ["Ta", 0.407, 7.141, 26.904], ["Ta", 2.737, 5.49, 26.906], ["Ta", 0.399, 3.846, 26.909], ["Ta", 2.72, 2.205, 26.909], ["Ta", 0.381, 0.561, 26.908], ["Ta", 0.378, 13.723, 26.908], ["Ta", -1.909, 13.719, 29.231], ["Ta", 0.408, 12.067, 29.239], ["Ta", 2.719, 10.427, 29.243], ["Ta", 0.369, 8.788, 29.234], ["Ta", 2.689, 7.142, 29.222], ["Ta", 0.365, 5.493, 29.229], ["Ta", 2.715, 3.851, 29.243], ["Ta", 0.404, 2.213, 29.243], ["Ta", 2.75, 0.567, 29.234], ["Ta", 0.517, 0.554, 31.552], ["Ta", 0.528, 13.724, 31.544], ["Ta", -1.857, 12.075, 31.583], ["Ta", 0.373, 10.414, 31.608], ["Ta", 2.615, 8.762, 31.579], ["Ta", 0.246, 7.136, 31.558], ["Ta", 2.597, 5.517, 31.57], ["Ta", 0.34, 3.871, 31.603], ["Ta", 2.774, 2.21, 31.598], ["Rh", 1.644, 4.372, 33.818], ["Rh", 1.695, 7.1, 33.725], ["Rh", 1.624, 9.816, 33.846], ["Rh", 1.482, 12.5, 33.79], ["Rh", 3.794, 0.36, 33.729], ["Rh", 3.899, 3.025, 33.877], ["Rh", -0.645, 5.727, 33.745], ["Rh", -0.654, 8.469, 33.762], ["Rh", -0.787, 11.167, 33.873], ["Rh", -0.87, 13.828, 33.716], ["Rh", 1.496, 1.682, 33.822], ["Rh", 2.333, 3.066, 36.073], ["Rh", 2.365, 5.758, 36.037], ["Rh", 2.364, 8.431, 36.045], ["Rh", 2.325, 11.127, 36.073], ["Rh", 2.287, 13.828, 36.032], ["Rh", -0.023, 1.714, 36.065], ["Rh", 0.026, 4.417, 36.059], ["Rh", 0.034, 7.095, 36.027], ["Rh", 0.02, 9.776, 36.065], ["Rh", -0.029, 12.479, 36.057], ["Rh", 2.29, 0.364, 36.039], ["Rh", 3.098, 1.704, 38.249], ["Rh", 3.115, 4.405, 38.248], ["Rh", 3.123, 7.097, 38.236], ["Rh", 3.112, 9.792, 38.251], ["Rh", -1.565, 12.491, 38.247], ["Rh", 0.763, 0.361, 38.241], ["Rh", 0.776, 3.054, 38.253], ["Rh", 0.791, 5.753, 38.239], ["Rh", 0.789, 8.443, 38.242], ["Rh", 0.772, 11.144, 38.254], ["Rh", 0.762, 13.833, 38.239]]}, "run_times": ["r²SCAN relaxation of a bulk crystal, in our DFT code, 2 runs (1 atoms): 4 to 5 s each on 8 vCPUs (AMD EPYC).", "r²SCAN relaxation of the bulk crystals on their common plane lattice, in our DFT code (1 atoms): 33 s on 16 vCPUs (AMD EPYC).", "search for the stack's forms with the learned potentials PET-MAD-XS and PET-MAD, 2 runs (173 atoms): 567 to 607 s each on 16 vCPUs (AMD EPYC).", "r²SCAN relaxation of the stack, in our DFT code, 3 runs (171 to 173 atoms): 53 to 59 s each on one H100.", "r²SCAN single point of a strained bulk crystal, in our DFT code (1 atoms): 25 s on 16 vCPUs (AMD EPYC).", "r²SCAN single point, in our DFT code (173 atoms): 511 s on one H100.", "r²SCAN relaxation of one of the parted halves, in our DFT code (118 atoms): 297 s on 32 vCPUs (AMD EPYC).", "r²SCAN single point, in our DFT code (118 atoms): 13,184 s on 32 vCPUs (AMD EPYC 9755).", "PBEsol relaxation of a bulk crystal, in our DFT code (1 atoms): 9 s on 8 vCPUs (AMD EPYC).", "PBEsol single point, in our DFT code, 2 runs (118 to 173 atoms): 49 to 76 s each on one H100.", "RPBE relaxation of a bulk crystal, in our DFT code (1 atoms): 6 s on 8 vCPUs (AMD EPYC).", "RPBE single point, in our DFT code, 2 runs (118 to 173 atoms): 53 to 77 s each on one H100.", "r²SCAN relaxation of one of the parted halves, in our DFT code (55 atoms): 169 s on 16 vCPUs (Intel Xeon).", "r²SCAN single point, in our DFT code (55 atoms): 3,309 s on 16 vCPUs (AMD EPYC).", "PBEsol single point, in our DFT code (55 atoms): 696 s on 16 vCPUs (Intel Xeon).", "RPBE single point, in our DFT code (55 atoms): 1,273 s on 16 vCPUs (Intel Xeon).", "r²SCAN transmission in our DFT code (283 atoms): 240 s on one H100.", "PBEsol transmission in our DFT code (283 atoms): 219 s on one H100.", "LAK transmission in our DFT code (283 atoms): 308 s on one H100."]}